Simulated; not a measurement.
{"step": "BH3* + Cl* → BH2* + HCl*", "face": "Co(0001)", "about": "Part of a network of reactions for the thermal atomic layer deposition of Co on itself. The slab was cut from the crystal at rev-vdW-DF2's lattice (a = 2.478, c = 4.003 Å), and is 6.0 Å thick, with its lowest 50% of atoms held. It's a magnet in rev-vdW-DF2, with up to 1.7 μB on an atom, and the learned potentials that proposed its structures take no spin. In rev-vdW-DF2's tests of this slab with Cl, CO and an adatom, a finer k-mesh than the energies' moved an energy of adsorption by up to 0.02 eV (1.2%), a wider cell (where the site was the same) by 0.01 eV (0.7%), and more held layers by 0.02 eV (0.9%), where the percentages are of those energies' mean size. r²SCAN+rVV10 makes the clean slab a stronger magnet than rev-vdW-DF2 does (1.80 μB an atom against 1.67), and can stand apart on it: counted from CH₄ and H₂, it puts a C atom 0.67 eV higher, against at most 0.13 on the pure metals without spin.", "method": "Plane-wave PAW DFT in our DFT code. rev-vdW-DF2 made the structures and vibrations, from starts that learned potentials proposed, and r²SCAN+rVV10, optB88-vdW and RPBE are single points on those structures. optB88-vdW is close kin to rev-vdW-DF2, so their agreement shows little, and RPBE has no dispersion, so it binds large fragments too weakly. A star marks what is adsorbed. Each fragment is alone in its cell on a clean face, where a film that grows is crowded and rough. Energies are electronic, with no zero-point energy unless they say so. The slab is Co64, with its lowest 32 atoms held, in a cell of 0.85 nm² by 20 Å, with a dipole correction. Its k-mesh is 2×2 shifted for structures and 3×3 shifted for energies, which are extrapolated from a Gaussian smearing of 0.2 eV. Each energy had a search for lower electronic states. rev-vdW-DF2's also tested for a magnet, and the other methods have spin only where it found one. Reactants and products are each at their lowest found, and apart, from runs that aren't among those timed here.", "search": "The learned potential PET-MAD began 36 scans and 80 guesses with the bonds half made, and refined the lowest.", "known_errors": ["Against 9 binding energies of H, O and small molecules on Ru, Rh and Ir, derived from measurements, the mean absolute error was 0.33 eV (29% of the mean size) in rev-vdW-DF2, 0.49 (43%) in r²SCAN+rVV10, 0.33 (29%) in optB88-vdW and 0.29 (25%) in RPBE. In rev-vdW-DF2, all of them were too strong. RPBE's error is mostly that of NH₃ and two alkanes, which it binds too weakly or not at all. In rev-vdW-DF2, 7 differences between them of over 0.2 eV (0.61 on average) were 25% off, and 100% had the right sign. So rev-vdW-DF2 missed our pass mark (0.2 eV and 25%, with differences under 50% off and 85% right in sign). Trends between faces are barely tested. No measured case had a halogen, a precursor or a large ligand, or was on Mo or a compound.", "A random 162 steps were searched again on PET-MAD alone, about three times as hard and from another seed. In rev-vdW-DF2 its top was over 0.1 eV lower (about 14% of a typical barrier) in 24, and that much higher in 11. Only 10 of the lower ones were converged saddles that lead to the products, and those were at most 0.5 eV lower.", "As a test of the program alone, VASP made r²SCAN+rVV10 single points on the same structures for 1099 steps of smaller fragments without spin. Its barriers differed from our DFT code's by a mean 0.004 eV (0.6% of their mean size), and by at most 0.03."], "outcome": "Its barrier is unknown, which doesn't show that the step is slow. The search with the potential found no path from these reactants to these products.", "reaction_energy_eV": {"rev-vdW-DF2": 1.89, "r²SCAN+rVV10": 2.26, "optB88-vdW": 1.84, "RPBE": 1.59, "range": "0.67 eV, 35% of their mean size (0.42 eV without RPBE)", "signs": "agree"}, "run_times": ["a search for a fragment's poses with the learned potential PET-MAD (68 atoms): 97 s on 16 vCPUs (AMD EPYC).", "a search for a step's saddles with the learned potential PET-MAD (69 atoms): 582 s on 16 vCPUs (AMD EPYC)."]}